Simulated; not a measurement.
{"formula": "CsReF8", "space_group": "P4/nmm", "property": "effective masses", "method": {"name": "r²SCAN without spin–orbit coupling or phonons, as the bare bands' conductivity masses, averaged over each edge's carriers at 300 K", "program": "The DFT code and BoltzTraP2 26.3.1"}, "notes": ["A carrier's mass is the harmonic mean over directions.", "The distance to the next band is the least at one k-point, among the states within 0.1 eV of the edge.", "A density-of-states mass gives the effective density of states at 300 K, and can lie under the conductivity mass where a band isn't parabolic.", "Values are capped at 50 mₑ. A heavier mass is only rough, and the interpolation's noise can make it far too light.", "Coordinates of k are in the reciprocal axes of the conventional cell.", "The remaining notes are on the crystal's structure and ground state.", "The gap of a halide in r²SCAN is typically 25 to 35% too narrow, by our tests."], "caution": "Some of these results are doubtful; see the notes after them.", "values": {"electron_mass_mₑ": 15, "electron_masses_by_direction_mₑ": {"in the ab plane": "over 50", "along c": 5.2}, "electron_density_of_states_mass_mₑ": 19, "effective_density_of_conduction_states_at_300_K_per_cm3": 2.1e+21, "conduction_bottom_at": "Γ", "distance_to_the_next_conduction_band_eV": 0.0, "hole_mass_mₑ": "over 50", "hole_masses_by_direction_mₑ": {"in the ab plane": "over 50", "along c": "over 50"}, "hole_density_of_states_mass_mₑ": 38, "effective_density_of_valence_states_at_300_K_per_cm3": 5.8e+21, "valence_top_at": "near k = (0, 0, 0.26)", "distance_to_the_next_valence_band_eV": 0.0}, "structure": {"origin_choice": 2, "cell": {"a": 7.871, "c": 5.106}, "sites": [["Cs", "2a", 0.75, 0.25, 0], ["Re", "2c", 0.25, 0.25, 0.3856], ["F", "8i", 0.25, 0.0467, 0.583], ["F", "8j", 0.1068, 0.1068, 0.1816]], "relaxed_in": "r²SCAN", "starting_structure": "a calculated one from the Materials Project"}, "ground_state": {"method": "r²SCAN", "program": "dft", "energy_above_hull_meV_per_atom": 0, "magnetic_order": "none"}, "notes_on_the_results": {"notes": ["Electrons, whose edge lies at Γ: 360 mₑ in the ab plane and 5.17 along c, with a harmonic mean of 15.1. Their density-of-states mass, with all bands and valleys, is 19.1 mₑ. At the edge's own wavevector, the next band lies 0.01 eV higher. Among the states within 0.1 eV of the edge, that vertical distance falls to zero.", "Holes, whose edge lies at a point near k = (0, 0, 0.26): 62 mₑ in the ab plane and 87 along c, with a harmonic mean of 68. Their density-of-states mass, with all bands and valleys, is 37.8 mₑ. At the edge's own wavevector, the next band lies 0.07 eV lower. Among the states within 0.1 eV of the edge, that vertical distance falls to zero."], "on_the_method": {"known_error": "We have no test on bands as narrow as its electrons' and holes', whose masses depend strongly on the functional, and whose real carriers often hop as small polarons."}}, "run_times": {"this_property": ["r²SCAN single point with band energies, 2 runs (20 atoms, 45 k-points): 10 s (bands at 27 k-points) and 10 s (bands at 1 k-point) on 4 vCPUs (AMD EPYC).", "r²SCAN single point with band energies, 3 runs (20 atoms, 45 k-points): from 11 s (bands at 101 k-points) to 22 s (bands at 320 k-points) on 16 vCPUs (AMD EPYC), summing to 49 s.", "BoltzTraP2, band interpolation and Boltzmann transport (20 atoms, 9 bands, 88 irreducible k-points): 4 s on 4 vCPUs (AMD EPYC).", "Together these used 15 vCPU-minutes."]}}